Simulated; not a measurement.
{"formula": "BaCaYSbO6", "space_group": "F-43m", "property": "Bader charges", "method": {"name": "r²SCAN, with Bader's analysis of the density", "program": "our DFT code", "known_error": "In our tests on over 100 crystals, our DFT code's and VASP's mean charges of an element differed by 0.01 e in the median, and by about 0.3 e at most, in perchlorates, where our DFT code's match a calculation with all the electrons."}, "notes": ["A Bader charge is not an oxidation state: in a salt it's usually smaller, and in an alloy it also counts how the atoms share the space.", "Our own script averages the atoms' charges, and gives any maximum of the density on a bond between two like atoms of a non-metal or metalloid to those atoms.", "The values leave out spin–orbit coupling.", "The remaining notes are on the crystal's structure and ground state.", "The gap in r²SCAN is typically 20 to 30% too narrow, by our tests."], "values": {"mean_charges_e": {"Ba": 1.58, "Ca": 1.67, "Y": 2.22, "Sb": 3.09, "O": -1.43}, "mean_basin_volumes_Å3": {"Ba": 22.3, "Ca": 14.5, "Y": 11.5, "Sb": 8.5, "O": 14.7}}, "structure": {"cell": {"a": 8.337}, "sites": [["Ba", "4a", 0, 0, 0], ["Ca", "4b", 0.5, 0.5, 0.5], ["Y", "4c", 0.25, 0.25, 0.25], ["Sb", "4d", 0.75, 0.75, 0.75], ["O", "24g", 0.5134, 0.25, 0.25]], "relaxed_in": "r²SCAN", "starting_structure": "a calculated one from the Materials Project"}, "ground_state": {"method": "r²SCAN", "program": "our DFT code", "energy_above_hull_meV_per_atom": 105, "magnetic_order": "none"}, "run_times": {"this_property": ["Our DFT code, r²SCAN single point with Bader charges (10 atoms, 7×7×7 k-mesh): 11 s on 4 vCPUs (AMD EPYC)."]}}